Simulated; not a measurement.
{"formula": "RbBi", "space_group": "P2_1/c", "property": "refractive index and optical absorption", "method": {"name": "r²SCAN+rVV10 by independent particles, moved to HSE06's gap, without excitons, local fields, phonons or spin–orbit coupling", "program": "dft", "known_error": "In our tests on 54 crystals with direct gaps over 1.2 eV, it missed the refractive index measured below the gap by 3% on average, while Abbe numbers were about a quarter too high, and absorption near the edge was often only half the measured."}, "notes": ["If p, d or f levels of Bi form a band edge, spin–orbit coupling mixes them, which can brighten a weak or forbidden transition, though not one that parity forbids, and can shrink the spread between polarisations.", "The onsets share the error of HSE06's gap. In our tests on 56 compounds of Tl, Pb or Bi, HSE06 without spin–orbit coupling missed the measured gap by 0.5 eV on average, and was usually too wide.", "Coordinates of k are in the reciprocal axes of the conventional cell.", "The remaining notes are on the crystal's structure and ground state.", "The ground state's band edges weren't searched for again with spin–orbit coupling, so its gap with that may be too wide. The ground state's two gaps alone don't show whether spin–orbit coupling has inverted the bands.", "Without spin–orbit coupling, the gap in r²SCAN+rVV10 of a compound of Pb, Bi or Po can be far wider than the real one, as it is in PbTe and Bi₂Te₃.", "With spin–orbit coupling a gap in r²SCAN+rVV10 is usually too narrow, unless the bands are inverted, so it needn't be nearer the real one than the gap without."], "caution": "Some of these results are doubtful; see the notes after them.", "structure": {"cell": {"a": 14.756, "b": 7.439, "c": 13.919, "beta": 113.95}, "sites": [["Rb", "4e", 0.1051, 0.1985, 0.4682], ["Rb", "4e", 0.1556, 0.5772, 0.6869], ["Rb", "4e", 0.3485, 0.6283, 0.0487], ["Rb", "4e", 0.3807, 0.1337, 0.8603], ["Bi", "4e", 0.077, 0.7025, 0.3827], ["Bi", "4e", 0.1048, 0.0684, 0.7313], ["Bi", "4e", 0.3918, 0.1139, 0.1358], ["Bi", "4e", 0.4279, 0.6506, 0.8146]], "relaxed_in": "r²SCAN+rVV10", "starting_structure": "a calculated one from the Materials Project"}, "values": {"refractive_index_at_long_wavelengths": 3.13, "electronic_permittivity": 9.9, "refractive_index_at_589_nm": 3.38, "refractive_index_at_589_nm_by_polarisation": {"at 27° from a": 2.88, "at 51° from c": 3.47, "along b": 3.79}, "birefringence_at_long_wavelengths": 0.623, "birefringence_at_589_nm": 0.906, "abbe_number": null, "onset_of_direct_absorption_at_1_per_μm_eV": 0.89, "onset_above_band_gap_eV": 0.07, "onset_of_direct_absorption_at_10_per_μm_eV": 1.56, "direct_absorption_at_589_nm_per_μm": 35, "efficiency_of_an_ideal_solar_cell_0.5_μm_thick_by_direct_absorption_percent": 25.6}, "ground_state": {"method": "r²SCAN+rVV10", "program": "dft", "energy_above_hull_meV_per_atom": 0, "magnetic_order": "none"}, "notes_on_the_results": {"notes": ["Every transition is moved up by 0.23 eV, which makes the least direct gap 0.86 eV, as in HSE06. The band gap in HSE06 is 0.82 eV, and without phonons nothing is absorbed between the two.", "The transition across r²SCAN+rVV10's least direct gap, at a point near k = (0.43, 0, 0.1), is weak: its Kane energy 2|p|²/m is 0.04 eV, as a mean over polarisations. The first transition at that point whose mean Kane energy is 1 eV or more lies 1.43 eV higher.", "Some polarisation reaches 1 per μm at 0.88 eV, and at 1.07 eV all of them do, a spread of 0.19 eV. The first polarisation lies along b and the last at 5° from c, 90° apart.", "Up to 8 eV, the mean ε₂, smoothed by 0.1 eV, has peaks of 4.8 at 1.1 eV, 11 at 2.2 eV, 9.2 at 4.0 eV and 8.3 at 4.7 eV.", "Light of 589 nm lies above the direct gap, so the index there is the real part of a complex one, which we haven't tested and which can change fast with the wavelength. The mean index doesn't rise from 656 nm to 486, where it is 3.63 and 2.23, so it has no Abbe number.", "The mean indices, the absorption, its onsets and the efficiency are from n and k averaged over the three principal polarisations, whose permittivities are the eigenvalues of the complex tensor. The electronic permittivity is the mean of those eigenvalues in the static limit, and so needn't be the mean index squared. At 589 nm the three polarisations have indices of 2.89, 3.46 and 3.79, and coefficients 4πk/λ of 34, 30 and 42 per μm. The onsets that are given for single polarisations are for linear ones, which needn't be these. Where the polarisations differ much, a real film or powder can be far from their mean, depending on its grains' size and orientation.", "Sunlight (AM1.5G) offers 53.2 mA/cm² above the band gap of 0.82 eV, of which a film 500 nm thick on a mirror, with no reflection at its front, absorbs 51.9. With only the radiative loss of a perfect absorber with that gap, a film's efficiency would be 25.6%.", "Spin–orbit coupling, which is left out, narrows the least direct gap by 0.26 eV, and may move the onsets by as much. A solar cell's efficiency could be far from this one.", "Spin–orbit coupling may invert these bands, which would make this spectrum's edge false.", "The remaining notes are on the crystal's structure and ground state.", "Learned potentials relaxed some other structures of this formula and put them higher, and DFT didn't calculate them, so one may still be lower."]}, "run_times": {"this_property": ["HSE06 single point with band energies (32 atoms, 9 k-points, bands at 10 k-points): 62 s on 32 vCPUs (AMD EPYC).", "r²SCAN+rVV10 single point with independent-particle optics (32 atoms, 32 k-points, 16-point k-mesh for the optics, 420 bands, k·p interpolation between the k-points): 1.9 min on 16 vCPUs (AMD EPYC).", "r²SCAN+rVV10 single point with independent-particle optics (32 atoms, 32 k-points, 1 k-point for the optics, 58 empty bands): 70 s on 16 vCPUs (AMD EPYC).", "Together these used 82 vCPU-minutes."]}}